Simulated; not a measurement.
{"series": "Responses to fields and strains: Al0.67Sc0.33N with 4 Y on cation sites, in a cell of 48 formula units, as a film", "what_changes": "the strain", "about": "These values are gathered from the members' own records, and the series may have further members that aren't given here. A pair of members is compared in the methods that have both. The methods disagree on it if two put it in opposite orders, each by more than any stated margin, and it's otherwise too close to tell if one is within that margin. Signs are counted likewise. A percentage is null where the mean size is within the margin. Agreement between methods doesn't show that they're right.", "quantities": [{"quantity": "the wurtzite phase's static permittivity along c", "methods_and_checks": ["DFT, for one domain at 0 K, from structures that the learned potential PET-MAD proposed. Each functional has its own relaxations. Against measurements, the static permittivity of stress-free cells in r²SCAN+rVV10 had errors of −35 to +15% (9 values) in AlN and its alloys."], "members": [{"member": "-3%", "r²SCAN+rVV10": 12.37, "r²SCAN": 12.38, "PBEsol": 13.2, "LDA": 13.05}, {"member": "-2%", "r²SCAN+rVV10": 12.74, "r²SCAN": 12.76, "PBEsol": 13.64, "LDA": 13.46}, {"member": "-1%", "r²SCAN+rVV10": 13.26, "r²SCAN": 13.27, "PBEsol": 14.24, "LDA": 14.05}, {"member": "0%", "r²SCAN+rVV10": 13.94, "r²SCAN": 13.94, "PBEsol": 15.07, "LDA": 14.87}, {"member": "1%", "r²SCAN+rVV10": 14.85, "r²SCAN": 14.8, "PBEsol": 16.2, "LDA": 16.04}, {"member": "2%", "r²SCAN+rVV10": 16.05, "r²SCAN": 15.92, "PBEsol": 17.81, "LDA": 17.76}, {"member": "3%", "r²SCAN+rVV10": 17.7, "r²SCAN": 17.42, "PBEsol": 20.51, "LDA": 20.86}], "agreement": {"margin": 0.05, "all methods": {"on_each_member's_sign": {"agree": 7, "disagree": 0}, "on_each_pair's_order": {"agree": 21, "disagree": 0}}, "r²SCAN against r²SCAN+rVV10": {"on_each_member's_sign": {"agree": 7, "disagree": 0}, "on_each_pair's_order": {"agree": 21, "disagree": 0}, "mean_difference": -0.06, "mean_absolute_difference_as_percent_of_the_mean_size": 0.5, "mean_absolute_difference_in_changes_between_members_as_percent_of_their_mean_size": 5.1}, "PBEsol against r²SCAN+rVV10": {"on_each_member's_sign": {"agree": 7, "disagree": 0}, "on_each_pair's_order": {"agree": 21, "disagree": 0}, "mean_difference": 1.39, "mean_absolute_difference_as_percent_of_the_mean_size": 9.7, "mean_absolute_difference_in_changes_between_members_as_percent_of_their_mean_size": 33.2}, "LDA against r²SCAN+rVV10": {"on_each_member's_sign": {"agree": 7, "disagree": 0}, "on_each_pair's_order": {"agree": 21, "disagree": 0}, "mean_difference": 1.31, "mean_absolute_difference_as_percent_of_the_mean_size": 9.1, "mean_absolute_difference_in_changes_between_members_as_percent_of_their_mean_size": 40.6}}}, {"quantity": "the wurtzite phase's e33, in C/m²", "methods_and_checks": ["DFT, for one domain at 0 K, from structures that the learned potential PET-MAD proposed. Each functional has its own relaxations. Against measurements, the constants e of stress-free cells in r²SCAN+rVV10 had errors of −13 to +24% (14 values) in AlN and its alloys."], "members": [{"member": "-3%", "r²SCAN+rVV10": 1.75, "r²SCAN": 1.66, "PBEsol": 1.86, "LDA": 1.99}, {"member": "-2%", "r²SCAN+rVV10": 2.0, "r²SCAN": 1.91, "PBEsol": 2.13, "LDA": 2.26}, {"member": "-1%", "r²SCAN+rVV10": 2.28, "r²SCAN": 2.2, "PBEsol": 2.44, "LDA": 2.58}, {"member": "0%", "r²SCAN+rVV10": 2.6, "r²SCAN": 2.51, "PBEsol": 2.8, "LDA": 2.94}, {"member": "1%", "r²SCAN+rVV10": 2.94, "r²SCAN": 2.84, "PBEsol": 3.19, "LDA": 3.36}, {"member": "2%", "r²SCAN+rVV10": 3.32, "r²SCAN": 3.2, "PBEsol": 3.66, "LDA": 3.86}, {"member": "3%", "r²SCAN+rVV10": 3.78, "r²SCAN": 3.62, "PBEsol": 4.31, "LDA": 4.58}], "agreement": {"margin": 0.015, "all methods": {"on_each_member's_sign": {"agree": 7, "disagree": 0}, "on_each_pair's_order": {"agree": 21, "disagree": 0}}, "r²SCAN against r²SCAN+rVV10": {"on_each_member's_sign": {"agree": 7, "disagree": 0}, "on_each_pair's_order": {"agree": 21, "disagree": 0}, "mean_difference": -0.104, "mean_absolute_difference_as_percent_of_the_mean_size": 3.9, "mean_absolute_difference_in_changes_between_members_as_percent_of_their_mean_size": 3.3}, "PBEsol against r²SCAN+rVV10": {"on_each_member's_sign": {"agree": 7, "disagree": 0}, "on_each_pair's_order": {"agree": 21, "disagree": 0}, "mean_difference": 0.246, "mean_absolute_difference_as_percent_of_the_mean_size": 9.2, "mean_absolute_difference_in_changes_between_members_as_percent_of_their_mean_size": 18.8}, "LDA against r²SCAN+rVV10": {"on_each_member's_sign": {"agree": 7, "disagree": 0}, "on_each_pair's_order": {"agree": 21, "disagree": 0}, "mean_difference": 0.414, "mean_absolute_difference_as_percent_of_the_mean_size": 15.5, "mean_absolute_difference_in_changes_between_members_as_percent_of_their_mean_size": 25.1}}}, {"quantity": "the wurtzite phase's d33 with its plane clamped, in pm/V", "methods_and_checks": ["DFT, for one domain at 0 K, from structures that the learned potential PET-MAD proposed. Each functional has its own relaxations. Against measurements, the constants d of stress-free cells in r²SCAN+rVV10 had errors of −22 to +28% (9 values) in AlN and its alloys."], "members": [{"member": "-3%", "r²SCAN+rVV10": 6.77, "r²SCAN": 6.42, "PBEsol": 7.88, "LDA": 8.18}, {"member": "-2%", "r²SCAN+rVV10": 8.4, "r²SCAN": 8.02, "PBEsol": 9.9, "LDA": 10.19}, {"member": "-1%", "r²SCAN+rVV10": 10.55, "r²SCAN": 10.09, "PBEsol": 12.63, "LDA": 12.96}, {"member": "0%", "r²SCAN+rVV10": 13.34, "r²SCAN": 12.73, "PBEsol": 16.28, "LDA": 16.73}, {"member": "1%", "r²SCAN+rVV10": 16.89, "r²SCAN": 16.05, "PBEsol": 21.17, "LDA": 21.79}, {"member": "2%", "r²SCAN+rVV10": 21.48, "r²SCAN": 20.27, "PBEsol": 28.09, "LDA": 29.03}, {"member": "3%", "r²SCAN+rVV10": 28.23, "r²SCAN": 26.25, "PBEsol": 40.49, "LDA": 42.48}], "agreement": {"margin": 0.05, "all methods": {"on_each_member's_sign": {"agree": 7, "disagree": 0}, "on_each_pair's_order": {"agree": 21, "disagree": 0}}, "r²SCAN against r²SCAN+rVV10": {"on_each_member's_sign": {"agree": 7, "disagree": 0}, "on_each_pair's_order": {"agree": 21, "disagree": 0}, "mean_difference": -0.833, "mean_absolute_difference_as_percent_of_the_mean_size": 5.5, "mean_absolute_difference_in_changes_between_members_as_percent_of_their_mean_size": 7.2}, "PBEsol against r²SCAN+rVV10": {"on_each_member's_sign": {"agree": 7, "disagree": 0}, "on_each_pair's_order": {"agree": 21, "disagree": 0}, "mean_difference": 4.4, "mean_absolute_difference_as_percent_of_the_mean_size": 29.1, "mean_absolute_difference_in_changes_between_members_as_percent_of_their_mean_size": 47.3}, "LDA against r²SCAN+rVV10": {"on_each_member's_sign": {"agree": 7, "disagree": 0}, "on_each_pair's_order": {"agree": 21, "disagree": 0}, "mean_difference": 5.1, "mean_absolute_difference_as_percent_of_the_mean_size": 33.8, "mean_absolute_difference_in_changes_between_members_as_percent_of_their_mean_size": 54.2}}}, {"quantity": "the wurtzite phase's thickness coupling kt², in %", "methods_and_checks": ["DFT, for one domain at 0 K, from structures that the learned potential PET-MAD proposed. Each functional has its own relaxations. Against measurements, the coupling of stress-free cells in r²SCAN+rVV10 had errors of −4 to +94% (7 values) in AlN and its alloys."], "members": [{"member": "-3%", "r²SCAN+rVV10": 9.7, "r²SCAN": 8.9, "PBEsol": 11.1, "LDA": 12.3}, {"member": "-2%", "r²SCAN+rVV10": 12.9, "r²SCAN": 12.0, "PBEsol": 14.9, "LDA": 16.2}, {"member": "-1%", "r²SCAN+rVV10": 17.0, "r²SCAN": 15.9, "PBEsol": 19.6, "LDA": 21.2}, {"member": "0%", "r²SCAN+rVV10": 21.9, "r²SCAN": 20.5, "PBEsol": 25.4, "LDA": 27.2}, {"member": "1%", "r²SCAN+rVV10": 27.4, "r²SCAN": 25.8, "PBEsol": 32.0, "LDA": 34.0}, {"member": "2%", "r²SCAN+rVV10": 33.4, "r²SCAN": 31.5, "PBEsol": 39.5, "LDA": 41.6}, {"member": "3%", "r²SCAN+rVV10": 40.5, "r²SCAN": 38.1, "PBEsol": 49.0, "LDA": 51.3}], "agreement": {"margin": 0.15, "all methods": {"on_each_member's_sign": {"agree": 7, "disagree": 0}, "on_each_pair's_order": {"agree": 21, "disagree": 0}}, "r²SCAN against r²SCAN+rVV10": {"on_each_member's_sign": {"agree": 7, "disagree": 0}, "on_each_pair's_order": {"agree": 21, "disagree": 0}, "mean_difference": -1.44, "mean_absolute_difference_as_percent_of_the_mean_size": 6.2, "mean_absolute_difference_in_changes_between_members_as_percent_of_their_mean_size": 5.1}, "PBEsol against r²SCAN+rVV10": {"on_each_member's_sign": {"agree": 7, "disagree": 0}, "on_each_pair's_order": {"agree": 21, "disagree": 0}, "mean_difference": 4.1, "mean_absolute_difference_as_percent_of_the_mean_size": 17.6, "mean_absolute_difference_in_changes_between_members_as_percent_of_their_mean_size": 21.9}, "LDA against r²SCAN+rVV10": {"on_each_member's_sign": {"agree": 7, "disagree": 0}, "on_each_pair's_order": {"agree": 21, "disagree": 0}, "mean_difference": 5.86, "mean_absolute_difference_as_percent_of_the_mean_size": 25.2, "mean_absolute_difference_in_changes_between_members_as_percent_of_their_mean_size": 25.6}}}, {"quantity": "the wurtzite phase's C33, in GPa", "methods_and_checks": ["DFT, for one domain at 0 K, from structures that the learned potential PET-MAD proposed. Each functional has its own relaxations. Against measurements, the stiffness of stress-free cells in r²SCAN+rVV10 had errors of −16 to +14% (19 values) in AlN and its alloys."], "members": [{"member": "-3%", "r²SCAN+rVV10": 258.0, "r²SCAN": 259.0, "PBEsol": 236.0, "LDA": 243.0}, {"member": "-2%", "r²SCAN+rVV10": 238.0, "r²SCAN": 239.0, "PBEsol": 215.0, "LDA": 222.0}, {"member": "-1%", "r²SCAN+rVV10": 216.0, "r²SCAN": 218.0, "PBEsol": 193.0, "LDA": 199.0}, {"member": "0%", "r²SCAN+rVV10": 195.0, "r²SCAN": 197.0, "PBEsol": 172.0, "LDA": 176.0}, {"member": "1%", "r²SCAN+rVV10": 174.0, "r²SCAN": 177.0, "PBEsol": 151.0, "LDA": 154.0}, {"member": "2%", "r²SCAN+rVV10": 155.0, "r²SCAN": 158.0, "PBEsol": 130.0, "LDA": 133.0}, {"member": "3%", "r²SCAN+rVV10": 134.0, "r²SCAN": 138.0, "PBEsol": 106.0, "LDA": 108.0}], "agreement": {"margin": 1.5, "all methods": {"on_each_member's_sign": {"agree": 7, "disagree": 0}, "on_each_pair's_order": {"agree": 21, "disagree": 0}}, "r²SCAN against r²SCAN+rVV10": {"on_each_member's_sign": {"agree": 7, "disagree": 0}, "on_each_pair's_order": {"agree": 21, "disagree": 0}, "mean_difference": 2.29, "mean_absolute_difference_as_percent_of_the_mean_size": 1.2, "mean_absolute_difference_in_changes_between_members_as_percent_of_their_mean_size": 2.4}, "PBEsol against r²SCAN+rVV10": {"on_each_member's_sign": {"agree": 7, "disagree": 0}, "on_each_pair's_order": {"agree": 21, "disagree": 0}, "mean_difference": -23.9, "mean_absolute_difference_as_percent_of_the_mean_size": 12.2, "mean_absolute_difference_in_changes_between_members_as_percent_of_their_mean_size": 3.8}, "LDA against r²SCAN+rVV10": {"on_each_member's_sign": {"agree": 7, "disagree": 0}, "on_each_pair's_order": {"agree": 21, "disagree": 0}, "mean_difference": -19.3, "mean_absolute_difference_as_percent_of_the_mean_size": 9.9, "mean_absolute_difference_in_changes_between_members_as_percent_of_their_mean_size": 8.3}}}]}